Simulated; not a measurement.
{"property": "capture of carriers at a defect's level", "host": "α-quartz SiO₂", "formula": "SiO2", "space_group": "P3_221", "defect": "C on a site of O next to an interstitial Na", "symbol": "C_O–Na_i", "level": "(0/-1)", "series": ["Capture at the levels of C_O–Na_i in α-quartz SiO₂", "Capture at the (0/-1) level of C_O in α-quartz SiO₂, alone and with a neighbouring defect", "Capture at the (0/-1) level of Na_i in α-quartz SiO₂, alone and with a neighbouring defect"], "method": "Every value is calculated by DFT, and not measured, in our plane-wave PAW DFT code. Each is under its method's name: the screened hybrid HSE06; DD-r²SCAN, which is r²SCAN with a share of 1/ε∞ = 0.417 of unscreened exact exchange; the middle-range hybrid HISS; or plain r²SCAN, whose gap is too narrow. The cell has 144 sites, on r²SCAN's lattice, with one mean-value k-point and smooth cutoffs centred on 510 eV (HSE06 and HISS) and 540 eV (DD-r²SCAN and r²SCAN). Each charge's start came from a search of many sites, shapes and spins in r²SCAN and HSE06, on an earlier build. HSE06 relaxed those starts. To find two states that a downhill path joins, one charge's structure is then given the other charge and relaxed. Each method relaxed both states at those spins, and followed each along the line through the minima, with closed shells kept unpolarised. Lower electronic states were searched for at both minima's structures, and not at the other points. The points take a looser SCF tolerance than the default, which moved a test's energy by under 0.2 meV. Where the carrier leaves its orbital on the defect, the difference of the two curves is extended as a straight line. Levels have Kumagai and Oba's correction (Phys. Rev. B 89, 195205), and count from that method's own band edges. The ions beyond the cell are added, as a second vibration that a point charge displaces, to the relaxation energies, Huang–Rhys factors, light, barriers and cross-sections. Cross-sections follow Alkauskas, Yan and Van de Walle (Phys. Rev. B 90, 075202), on each method's anharmonic curves. All take HSE06's electron–phonon coupling with the bands within 26 meV of the edge, uncorrected for the cell's charge, and a point charge's Sommerfeld factor at HSE06's harmonic mean mass. That analysis is by our own code. There is no spin–orbit coupling, dispersion term, vibrational entropy or narrowing of the gap by vibrations.", "lab_check": {"result": "This kind missed most of the marks that were set before it was compared with measurements. Only its levels passed. The figures are HSE06's, mostly for Si, Ge and GaN, and no gate oxide or silicon nitride was checked.", "levels": "Passed in HSE06 and DD-r²SCAN, and missed in the other two. 55 of 57 were found, and missed by 0.13 eV on average (10% of the gap), and by up to 0.67. DD-r²SCAN's missed by 0.13, HISS's by 0.18 and r²SCAN's by 0.28. Differences within a host missed by 0.14 eV, which is 90% of their mean size, though those over 0.2 eV had the right sign in 93% of pairs. The only three in oxides (Ga₂O₃ and ZnO) were all about 0.4 eV too shallow (34 to 71% of their depth). HSE06's gaps of GaN and AlN are 8% too narrow, and the other hybrids' 5 to 16% too wide. Oxides' gaps may be further off.", "relaxation_energies": "Missed. 20 were too large by 0.17 eV on average (53% of the measured mean), as an offset and not a factor, and the other hybrids' were larger still. In GaN about 0.07 eV of that comes from how the measured ones are defined. Changes within a host were good to 28%, and those over 0.1 eV had the right sign in 96% of pairs. Ten phonon energies were 37% too low, largely as they leave out the ions beyond the cell.", "light": "Missed. All 16 energies were too low, by 0.45 eV on average (17%; DD-r²SCAN's missed by 12% and HISS's by 11%) and by up to 1.3 in ZnO, though changes over 0.2 eV within a host all had the right sign. Ten widths in GaN were within 11% on average, but their order was unreliable.", "cross_sections": "Missed badly. 30 of 44 got a value. The 16 that release under three times their relaxation energy were off by a median factor of 10, and by up to 10⁵. The other 14 were off by a median factor of about 6,000, and by up to 10¹⁰ or more, nearly all too low, as were all 7 at attractive centres.", "barriers": "Missed. The cross-sections' own had a value for only 11, which missed by 0.02 eV on average, or as much as their size. Of the 16 classical barriers on the curves, 8 were under 0.1 eV, and the rest were 0.12 to 2.3 eV. So a high barrier or a small cross-section here doesn't show that the real capture is slow."}, "known_error": "A random sample, of 69 levels of 25 defects, was repeated in HSE06 in a cell about twice as large, at one k-point. In gaps over 2 eV the levels moved by 0.3% of the gap on average, the relaxation energies by 1.5% of their mean and the barriers by 5% of theirs. In narrower gaps those were 1.3%, 7% and 27%, the last mostly in a few cases. Cross-sections typically moved under twofold, but at worst by over 10⁵ (in Ge). By the later, fuller set of those repeats, about one in nine distances between the minima, and one in seven Huang–Rhys factors, moved by 10% or more. Searching 26 crossings in all coordinates changed their barriers by about 20% of their mean, and lowered 5 by over 0.1 eV. In a small cell, VASP's HSE06 repeated 172 sums of the two relaxation energies to 0.3% of their mean in the wider gaps, and to 0.5% in the narrower. In one more it ended in another electronic state, and was 55% higher. A barrier that rests on an extended curve is rough. Searching 61 defects again, with three times the random moves, found a lower state at 7 of their 183 stable charges (4%).", "definitions": "Q is the mass-weighted distance along the straight line from the higher charge's minimum (x = 0) to the lower's (x = 1). A charge's relaxation energy is its energy at the other's structure above its own minimum. Its phonon energy is from the cell's curvature along Q about that minimum, and its Huang–Rhys factor counts the phonons in its relaxation. A barrier on the curves is the least classical energy at which the two states meet, with the carrier at its band's edge. Tunnelling or a crossing off the line can make a real activation energy far lower, and a repulsive centre's field adds to it. Marcus's is (released − λ)²/4λ, for the mean relaxation energy λ, where the two are within twofold. A capture is inverted if it releases more than the final charge's relaxation energy. Light's energies are vertical ones, between the level and that band's edge. They're given where they lie in the gap and both charges keep the carrier on the defect, and don't show that it glows. A width is at half height, for a Gaussian. It takes one vibration along the line for all those in the cell, and so is narrower than they would give wherever soft and stiff ones both take part. A cross-section is for direct capture by many phonons alone, into one final structure, and is the coefficient over √(3kT/m), with the density-of-states mass. It leaves out capture through excited or hydrogen-like states, other vibrations, Auger capture and light, so a real one can be far larger. The carrier is taken to be in its band, though many oxides trap holes by themselves. A host's atom between the sites, with an empty site beside it, has sometimes just swung aside by about 1 Å, with its bonds whole. A small v is a vacancy.", "notes_with_values_in_HSE06_unless_they_name_another_method": ["Some of these results are doubtful; see the notes after them."], "band_gap_eV": {"HSE06": 7.82, "DD-r²SCAN": 10.58, "HISS": 8.97, "r²SCAN": 6.61}, "level_above_valence_band_eV": {"HSE06": 4.35, "DD-r²SCAN": 6.23, "HISS": 5.16, "r²SCAN": 3.54}, "distance_between_the_minima_u½Å": {"HSE06": 3.78, "DD-r²SCAN": 2.84, "HISS": 4.13, "r²SCAN": 6.17}, "longest_move_of_an_atom_Å": {"HSE06": 0.39, "DD-r²SCAN": 0.23, "HISS": 0.43, "r²SCAN": 0.78}, "part_of_each_relaxation_energy_from_ions_beyond_the_cell_eV": 0.33, "states": [{"charge": 0, "net_spin_μB": 1, "structure_in_HSE06": "One Si lies between the sites, with 3 O at 1.60 to 1.65 Å and 1 C at 1.85 Å. One C lies 0.37 Å from a 2-fold site of O, with 3 Si at 1.82 to 1.85 Å. One Na lies between the sites, with 4 O at 2.06 to 2.35 Å. A 4-fold site of Si is empty, 1.40 Å from the Si, 3.25 Å from the C and 2.16 Å from the Na.", "relaxation_energy_eV": {"HSE06": 1.2, "DD-r²SCAN": 1.27, "HISS": 1.26, "r²SCAN": 1.16}, "phonon_energy_meV": {"HSE06": 22, "DD-r²SCAN": 30, "HISS": 21, "r²SCAN": 16}, "Huang_Rhys_factor": {"HSE06": 42.0, "DD-r²SCAN": 33.0, "HISS": 46.0, "r²SCAN": 56.0}}, {"charge": -1, "net_spin_μB": 0, "structure_in_HSE06": "One Si lies between the sites, with 3 O at 1.62 to 1.67 Å and 1 C at 1.76 Å. One C lies 0.34 Å from a 2-fold site of O, with 3 Si at 1.75 to 1.76 Å. One Na lies between the sites, with 4 O at 2.08 to 2.34 Å. A 4-fold site of Si is empty, 1.53 Å from the Si, 3.28 Å from the C and 2.12 Å from the Na.", "relaxation_energy_eV": {"HSE06": 1.24, "DD-r²SCAN": 1.29, "HISS": 1.3, "r²SCAN": 1.22}, "phonon_energy_meV": {"HSE06": 24, "DD-r²SCAN": 33, "HISS": 23, "r²SCAN": 16}, "Huang_Rhys_factor": {"HSE06": 40.0, "DD-r²SCAN": 32.0, "HISS": 44.0, "r²SCAN": 57.0}}], "electron_capture": {"reaction": "C_O–Na_i(0) + e⁻ → C_O–Na_i(-1)", "centre": "neutral", "energy_released_eV": {"HSE06": 3.47, "DD-r²SCAN": 4.35, "HISS": 3.81, "r²SCAN": 3.07}, "Marcus's_barrier_eV": {"HSE06": 1.04, "DD-r²SCAN": 1.85, "HISS": 1.26, "r²SCAN": 0.74}, "emitted_light_eV": {"HSE06": 2.23, "DD-r²SCAN": 3.06, "HISS": 2.51, "r²SCAN": 1.85}, "its_width_at_0_K_eV": {"HSE06": 0.58, "DD-r²SCAN": 0.62, "HISS": 0.58, "r²SCAN": 0.53}, "absorbed_light_that_frees_the_carrier_eV": {"HSE06": 4.67, "DD-r²SCAN": 5.61, "HISS": 5.07, "r²SCAN": 4.23}, "doubts_on_the_cross_section": "The coupling along the line is very weak, as it is where symmetry forbids it, so other vibrations, or a band just past the edge, may carry the capture.", "direct_multiphonon_cross_section_at_300_K_cm²": {"HSE06": 2.7e-24, "HISS": "under 1e-24", "r²SCAN": 2.1e-22}, "in_HSE06": {"coupling_eV_per_u½Å": 0.0035, "coupling_taken_at": "C_O–Na_i(-1)", "Sommerfeld_factor_at_300_K": 1.0, "coefficient_at_300_K_cm³_per_s": 4.5e-17, "cross_section_cm²": {"150 K": "under 1e-24", "450 K": 2.2e-23}, "its_activation_energy_near_300_K_eV": 0.11}}, "hole_capture": {"reaction": "C_O–Na_i(-1) + h⁺ → C_O–Na_i(0)", "centre": "attractive", "energy_released_eV": {"HSE06": 4.35, "DD-r²SCAN": 6.23, "HISS": 5.16, "r²SCAN": 3.54}, "barrier_rests_on_an_extended_curve_in": "HSE06, DD-r²SCAN, HISS and r²SCAN", "barrier_on_the_curves_eV": {"DD-r²SCAN": "over 2.5", "HISS": "over 2.5"}, "Marcus's_barrier_eV": {"HSE06": 2.01, "DD-r²SCAN": "over 2.5", "HISS": "over 2.5", "r²SCAN": 1.16}, "emitted_light_eV": {"HSE06": 3.15, "DD-r²SCAN": 4.97, "HISS": 3.91, "r²SCAN": 2.38}, "its_width_at_0_K_eV": {"HSE06": 0.58, "DD-r²SCAN": 0.63, "HISS": 0.58, "r²SCAN": 0.53}, "absorbed_light_that_frees_the_carrier_eV": {"HSE06": 5.59, "DD-r²SCAN": 7.52, "HISS": 6.46, "r²SCAN": 4.76}, "doubts_on_the_cross_section": "In HSE06 the capture releases over three times its relaxation energy, where one vibration gives far too little, and other routes usually take over. An attractive centre often captures much faster through its hydrogen-like states.", "direct_multiphonon_cross_section_at_300_K_cm²": {"HSE06": "under 1e-24", "HISS": "under 1e-24", "r²SCAN": 8.3e-24}, "in_HSE06": {"coupling_eV_per_u½Å": 0.0048, "coupling_taken_at": "C_O–Na_i(0)", "Sommerfeld_factor_at_300_K": 63.0}}, "agreement_between_methods": {"the_level_lies": {"in the gap's upper half": "HSE06, DD-r²SCAN, HISS and r²SCAN"}, "the_lower_barrier_on_the_curves_is": {"the electron's": "HSE06, DD-r²SCAN, HISS and r²SCAN"}, "the_electron's_capture_is": {"inverted": "HSE06, DD-r²SCAN, HISS and r²SCAN"}, "the_hole's_capture_is": {"inverted": "HSE06, DD-r²SCAN, HISS and r²SCAN"}, "range_of_λ_among_the_hybrids_as_percent_of_its_mean": 5}, "atoms_in_HSE06": {"orbital_that_takes_the_carrier": "By Löwdin's projections at x = 0.5 and one k-point, which can make like atoms differ, it has 74% on C1 (mostly p), and 0% on the half of the atoms that is furthest from the defect.", "bonds_and_near_distances_that_change_most_Å_from_0_to_-1": ["O5–Na1 2.248 → 2.338", "Si1–C1 1.848 → 1.759", "O3–Na1 2.216 → 2.137", "Si3–C1 1.824 → 1.749", "Si2–C1 1.823 → 1.748", "O6–Na1 2.346 → 2.276"], "columns": "atom | place at x = 0, in Å from the defect's middle | move to x = 1, in Å | moments at x = 0 and 1, in μB | Bader charges likewise", "nearest_atoms": ["C1 | -0.03 -1.94 -1.47 | -0.02 -0.03 -0.01 | 0.65 0.00 | -2.23 -2.89", "Na1 | -0.75 2.18 0.96 | 0.23 0.09 -0.30 | 0.00 0.00 | 0.88 0.88", "Si1 | 0.33 -0.63 -0.22 | -0.01 -0.10 -0.07 | 0.07 0.00 | 3.25 3.23", "O1 | -0.09 -1.20 1.22 | 0.10 0.04 0.04 | 0.02 0.00 | -1.68 -1.68", "O2 | 1.85 -0.13 -0.21 | -0.03 0.04 0.03 | 0.01 0.00 | -1.67 -1.68", "O3 | -0.64 0.64 -0.64 | 0.00 -0.06 -0.01 | 0.00 0.00 | -1.68 -1.69", "Si3 | -1.07 -1.55 -2.91 | 0.06 -0.04 0.03 | 0.07 0.00 | 3.25 3.23", "O5 | -2.64 3.33 1.35 | 0.15 -0.02 0.02 | 0.00 0.00 | -1.68 -1.68", "O6 | -0.68 4.35 0.08 | 0.04 0.11 -0.02 | 0.00 0.00 | -1.68 -1.68", "O7 | 0.66 3.81 3.18 | 0.06 0.14 0.03 | 0.00 0.00 | -1.69 -1.69"]}, "curves_in_HSE06": {"columns": "x | Q in u½Å | the cell's energy in eV above its own minimum, of C_O–Na_i(0) | of C_O–Na_i(-1). Brackets mark a point that the curve leaves out, as one charge's electrons are changing their state there or before it, and a dash one that wasn't obtained.", "points": ["-1.70 | -6.44 | 2.606 | 6.274", "-1.26 | -4.77 | 1.406 | 4.413", "-0.83 | -3.15 | 0.606 | 2.930", "-0.41 | -1.54 | 0.142 | 1.750", "0.00 | 0.00 | 0.000 | 0.907", "0.25 | 0.95 | 0.053 | 0.521", "0.50 | 1.89 | 0.212 | 0.237", "0.75 | 2.84 | 0.481 | 0.061", "1.00 | 3.78 | 0.866 | 0.000", "1.38 | 5.23 | 1.698 | 0.154", "1.75 | 6.61 | (2.676) | 0.616", "2.11 | 7.99 | – | 1.414", "2.48 | 9.40 | – | 2.612"]}, "host_crystal": {"primitive_cell_Å": ["4.9192 0.0000 0.0000", "-2.4596 4.2602 0.0000", "0.0000 0.0000 5.4160"], "supercell_matrix": [[-2, 1, 0], [-2, -3, 0], [2, 1, 2]], "nearest_image_Å": 13, "means_over_directions_in_r²SCAN": {"optical_permittivity": 2.4, "static_permittivity": 4.5, "mean_longitudinal_optical_phonon_meV": 124}, "masses_of_one_band_and_valley_in_HSE06": {"electron": {"density_of_states": 0.49, "harmonic_mean": 0.49}, "hole": {"density_of_states": 4.2, "harmonic_mean": 3.0}}}, "notes_on_the_results": {"notes_with_values_in_HSE06_unless_they_name_another_method": ["In DD-r²SCAN an atom ended over 0.25 Å from its start, so the values are for another structure than HSE06's.", "In r²SCAN an atom moves by over 0.6 Å, so one straight vibration describes the change only roughly.", "A level that involves a strongly relaxed state can depend on the cell. "]}, "run_times": ["HSE06 relaxation and search for lower electronic states in our DFT code, 3 runs (145 atoms): 18 to 30 s each on one H100.", "HSE06 in our DFT code: both charges' relaxations, the points of both curves, and the searches for lower electronic states (145 atoms): 125 s on one H100.", "HSE06 relaxation of the perfect supercell, and band edges in the primitive cell, in our DFT code (144 atoms): 15 s on one H200.", "HSE06 electron–phonon couplings with the band edges in our DFT code (145 atoms): 120 s on one H100.", "DD-r²SCAN in our DFT code: both charges' relaxations, the points of both curves, and the searches for lower electronic states (145 atoms): 238 s on one H100.", "DD-r²SCAN relaxation of the perfect supercell, and band edges in the primitive cell, in our DFT code (144 atoms): 14 s on one H200.", "HISS in our DFT code: both charges' relaxations, the points of both curves, and the searches for lower electronic states (145 atoms): 194 s on one H100.", "HISS relaxation of the perfect supercell, and band edges in the primitive cell, in our DFT code (144 atoms): 24 s on one H200.", "r²SCAN in our DFT code: both charges' relaxations, the points of both curves, and the searches for lower electronic states (145 atoms): 825 s on 32 vCPUs (AMD EPYC 9755).", "r²SCAN relaxation of the perfect supercell, and band edges in the primitive cell, in our DFT code (144 atoms): 10 s on 32 vCPUs (AMD EPYC)."]}